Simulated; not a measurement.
{"formula": "NaSmSe2", "space_group": "R-3m", "property": "point defect", "of": {"defect": "interstitial H"}, "method": {"name": "DD-RSH-CAM supercell at one k-point, with the atoms held where r²SCAN+rVV10 left them after a search in PBEsol, and corrected for its size", "program": "VASP 6.6.1, with our DFT code for the band gap and the permittivities, and pydefect 0.10.1 for the correction", "known_error": "Hydrogen's levels were 0.13 eV from measured ones on average in eight semiconductors."}, "notes": ["Charges from +1 to −1 were calculated, in a supercell of 48 atoms whose images lie 11.1 Å apart. There, at one mean-value k-point, away from Γ, VASP relaxed ten defect structures with PBEsol, and then, with r²SCAN+rVV10, the best at each charge that the defect held. A relaxation stops, often at its first step in the second functional, once it is predicted to gain under 4 meV more in the first or 8 meV in the second, and that gain is counted. One that runs out of steps may have up to 50 meV left. The size correction (after Kumagai and Oba) uses a static permittivity of 9.2 to 16.2 by axis.", "Only its likeliest places were calculated, so a lower one may have been missed. Only the nearest neighbours are listed, so longer bonds may be left out.", "The remaining notes are on the crystal's structure and ground state.", "Sm is calculated as trivalent, with its 4f electrons held in the core, so their moment and levels are left out. Its PAW file is pslibrary's, regenerated with an added f projector that was set by agreement with VASP.", "Sm's empty 4f level may really lie below the conduction band, and narrow the gap.", "The gap in r²SCAN+rVV10 is usually too narrow, unless a real 4f level lies inside it."], "values": {"host_band_gap_eV": 3.01, "stable_charges": [1, -1], "transition_levels": [{"charges": "+1/-1", "above_valence_band_eV": 1.86, "below_conduction_band_eV": 1.15}]}, "structure": {"cell": {"a": 4.191, "c": 20.617}, "sites": [["Na", "3a", 0, 0, 0], ["Sm", "3b", 0, 0, 0.5], ["Se", "6c", 0, 0, 0.2458]], "relaxed_in": "r²SCAN+rVV10", "starting_structure": "a calculated one from the Materials Project"}, "ground_state": {"method": "r²SCAN+rVV10", "program": "our DFT code", "energy_above_hull_meV_per_atom": 0, "magnetic_order_without_4f_moments": "none"}, "notes_on_the_results": {"notes": ["VASP then ran DD-RSH-CAM on four of the defect's structures and on the perfect cell, with the atoms held. Those are the states that were stable in r²SCAN or might become so, and the hybrid hasn't tested any other charge. The valence-band top is the perfect cell's highest level, moved by r²SCAN's step from its k-point to the true top, and the gap of 3.0 eV is DD-RSH-CAM's by our DFT code. The 4f electrons of Sm are held in the core, so any band edge, level or trapping that they would bring is left out. DD-RSH-CAM's share of exact exchange falls from 100% at short range to 18% at long range, which is the inverse of the crystal's electronic permittivity, and is half way between at 0.4 Å.", "As the Fermi level rises through the gap, the defect's charge goes from +1 to −1. (+1/−1) lies 1.86 eV above the valence-band top and 1.15 eV below the conduction-band bottom. It takes more than one electron at once (negative U), and there the charge 0 lies 0.61 eV higher.", "Counting from the valence-band top, the study from r²SCAN+rVV10's energies, in HSE06's gap of 2.5 eV, has (+1/−1) at 1.41 eV. That puts (+1/−1) 1.13 eV below HSE06's conduction-band bottom.", "At a charge of +1, it has 1 Se at 1.53 Å. At a charge of −1, it has 3 Sm at 2.28 Å, 1 Se at 2.66 Å and 1 Na at 2.68 Å.", "The remaining notes are on the crystal's structure and ground state.", "An estimate puts this formula's other structure higher. It rests on a stored DFT result in VASP's r²SCAN+rVV10, shifted by a fit to the scale of our DFT code's r²SCAN+rVV10. Only the shift depends on a structure that a learned potential relaxed."]}, "run_times": {"this_property": ["Our DFT code, r²SCAN DFPT permittivity and Born charges with their ground state (4 atoms, 196 k-points, 256-point k-mesh for the field's response in a reduced basis, 1,944-point k-mesh for the sum of the electric susceptibility): 3.4 min on 4 vCPUs (AMD EPYC).", "Our DFT code, RPA@r²SCAN dielectric matrix at one q-point with its ground state (4 atoms, 4 k-points, 938 empty bands, 150 eV screening cutoff): 13 s on 16 vCPUs (Intel Xeon).", "Our DFT code, DD-RSH-CAM single point (4 atoms, 108 k-points): 17 s on 16 vCPUs (AMD EPYC).", "Our DFT code, r²SCAN single point, 2 runs (4 atoms): 6 s (108 k-points) and 8 s (392 k-points) on 4 vCPUs (AMD EPYC).", "Our DFT code, r²SCAN single point with band energies, 3 runs (4 atoms): from 5 s (196 k-points, bands at 4 k-points) to 9 s (108 k-points, bands at 68 k-points) on 4 vCPUs (AMD EPYC), summing to 20 s.", "Our DFT code, HSE06 single point with band energies (4 atoms, 108 k-points, bands at 1 k-point): 18 s on 16 vCPUs (AMD EPYC).", "Our DFT code, r²SCAN DFPT Γ-point phonons, permittivity and Born charges with their ground state (4 atoms, 196 k-points, 256-point k-mesh for the field's response in a reduced basis, 1,944-point k-mesh for the sum of the electric susceptibility): 4.8 min on 4 vCPUs (AMD EPYC).", "pydefect, finite-size charge corrections, 16 runs: 2 to 4 s each on 4 vCPUs (AMD EPYC), summing to 36 s.", "Its runs, timed or not, include those on the perfect crystal, and the semilocal search for the defect's structures."]}}